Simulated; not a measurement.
{"formula": "V3PdAg", "space_group": "I4mm", "property": "magnetic moments under pressure", "method": {"name": "r²SCAN, from cells of slightly less and more volume with the shape and atoms relaxed, at 0 K", "program": "dft", "known_error": "In our tests of r²SCAN on three strongly magnetic metals, the net moment's fall with pressure was within 12% of the measured one in two of them, but three times too small in YFe₂, and in 29 crystals whose d ln m/d ln V was 1 or more, another meta-GGA found no magnetic order in half, and typically differed by a factor of two in the rest."}, "notes": ["r²SCAN can give V, Cr or Mn moments that are too large, or that the real metal lacks, and may then make it far too soft. In one test, on ten metals in which a third or more of the atoms were of those elements and had at least 1 μB, three bulk moduli were 24 to 43% below the measured ones, and the rest within 18%.", "The remaining notes are on the crystal's structure and ground state.", "r²SCAN can give a metal moments that are too large, or that the real one lacks, and can choose the wrong order.", "r²SCAN's large moments on V made several metals' volumes over 5% too large in our tests."], "structure": {"cell": {"a": 3.023, "c": 16.025}, "sites": [["V", "2a", 0, 0, 0], ["V", "2a", 0, 0, 0.1761], ["V", "2a", 0, 0, 0.5865], ["Pd", "2a", 0, 0, 0.7719], ["Ag", "2a", 0, 0, 0.3883]], "relaxed_in": "r²SCAN", "starting_structure": "a calculated one from the Open Quantum Materials Database"}, "values": {"log_moment_slope_with_log_volume": 3.15, "hydrostatic_bulk_modulus_GPa": 138}, "ground_state": {"method": "r²SCAN", "program": "dft", "energy_above_hull_meV_per_atom": 72, "magnetic_order": "antiferromagnetic"}, "notes_on_the_results": {"notes": ["With 2% less and more volume (steps of 0.02 in ln V), and the shape and atoms relaxed, in the same magnetic order, the pressure changes by +2.89 and −2.61 GPa, which is a bulk modulus of 138 GPa. Each 1% of volume changes a by 0.31% and c by 0.38%.", "The integral of the spin density's size, which is 0.74 μB per atom, changes by −6.57% when squeezed and by +6.04% when stretched, so d ln m/d ln V is 3.15."]}, "run_times": {"this_property": ["r²SCAN relaxation in a fixed cell, 8 runs (10 atoms, 576 k-points, spin-polarised): from 23 s (1 step) to 1.8 min (3 steps) on 16 vCPUs, summing to 6.6 min."]}}